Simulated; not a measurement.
{"formula": "Zn2P2Se6", "space_group": "R-3", "property": "infrared spectrum", "method": {"name": "r²SCAN+rVV10, from the harmonic vibrations at Γ and the Born charges, with the response to a field in r²SCAN", "program": "dft", "known_error": "In our tests of r²SCAN on 200 measured infrared and Raman lines of 41 crystals, half of the frequencies were within 1.6% and nine in ten within 7%, soft ones worst, but no intensity was compared with a measurement."}, "notes": ["By symmetry, the optical modes are 5Ag + 5Eg, seen in Raman spectra alone; and 4Au + 4Eu, seen in infrared spectra alone.", "Only a few kinds of bond are examined in naming a mode's motion, so it may also stretch others.", "The lines are at their harmonic, transverse frequencies. Stability away from Γ wasn't calculated. Intensities are areas, averaged over directions and for a mole of the formula as it's written. A relative one has the largest as 100, and is null where symmetry forbids the line. Brackets give the direction of the field that is absorbed. Only the main shares of the kinetic energy are given.", "The remaining notes are on the crystal's structure and ground state.", "The gap in r²SCAN+rVV10 is typically 20 to 30% too narrow, by our tests."], "structure": {"cell": {"a": 6.277, "c": 20.019}, "sites": [["Zn", "6c", 0, 0, 0.1675], ["P", "6c", 0, 0, 0.4445], ["Se", "18f", 0.0035, 0.3313, 0.917]], "relaxed_in": "r²SCAN+rVV10", "starting_structure": "a calculated one from the Open Quantum Materials Database"}, "values": {"infrared_active_lines": 8, "strongest_line_cm-1": 433, "its_intensity_km_per_mol": 1130, "total_intensity_km_per_mol": 2176, "highest_polar_longitudinal_frequency_cm-1": 450, "lines": [{"frequency_cm-1": 47, "symmetry": "Ag", "relative_intensity": null, "raman_active": true, "kinetic_energy": "Zn 58%, Se 42%"}, {"frequency_cm-1": 63, "symmetry": "Eg", "relative_intensity": null, "raman_active": true, "kinetic_energy": "Se 80%, Zn 16%", "motion": "turns P₂Se₆ groups"}, {"frequency_cm-1": 90, "symmetry": "Eu (⊥ c)", "relative_intensity": 63, "raman_active": false, "kinetic_energy": "Zn 64%, Se 34%", "motion": "stretches Zn–Se"}, {"frequency_cm-1": 105, "symmetry": "Eg", "relative_intensity": null, "raman_active": true, "kinetic_energy": "Zn 65%, Se 35%"}, {"frequency_cm-1": 105, "symmetry": "Eu (⊥ c)", "relative_intensity": 2, "raman_active": false, "kinetic_energy": "Se 86%", "motion": "bends P₂Se₆ groups"}, {"frequency_cm-1": 112, "symmetry": "Au (∥ c)", "relative_intensity": 2, "raman_active": false, "kinetic_energy": "Zn 50%, P 29%, Se 20%", "motion": "stretches Zn–Se"}, {"frequency_cm-1": 120, "symmetry": "Au (∥ c)", "relative_intensity": 0, "raman_active": false, "kinetic_energy": "Se 99%", "motion": "bends P₂Se₆ groups"}, {"frequency_cm-1": 129, "symmetry": "Ag", "relative_intensity": null, "raman_active": true, "kinetic_energy": "Se 59%, Zn 41%", "motion": "turns P₂Se₆ groups"}, {"frequency_cm-1": 144, "symmetry": "Eg", "relative_intensity": null, "raman_active": true, "kinetic_energy": "Se 80%, Zn 17%", "motion": "bends P₂Se₆ groups"}, {"frequency_cm-1": 154, "symmetry": "Eu (⊥ c)", "relative_intensity": 18, "raman_active": false, "kinetic_energy": "Se 89%", "motion": "bends P₂Se₆ groups"}, {"frequency_cm-1": 155, "symmetry": "Ag", "relative_intensity": null, "raman_active": true, "kinetic_energy": "Se 99%", "motion": "bends P₂Se₆ groups"}, {"frequency_cm-1": 167, "symmetry": "Eg", "relative_intensity": null, "raman_active": true, "kinetic_energy": "Se 91%", "motion": "bends P₂Se₆ groups"}, {"frequency_cm-1": 197, "symmetry": "Au (∥ c)", "relative_intensity": 4, "raman_active": false, "kinetic_energy": "Se 72%, Zn 25%", "motion": "stretches Zn–Se"}, {"frequency_cm-1": 223, "symmetry": "Ag", "relative_intensity": null, "raman_active": true, "kinetic_energy": "Se 97%"}, {"frequency_cm-1": 311, "symmetry": "Au (∥ c)", "relative_intensity": 3, "raman_active": false, "kinetic_energy": "P 57%, Se 38%", "motion": "stretches P–Se symmetrically"}, {"frequency_cm-1": 433, "symmetry": "Eu (⊥ c)", "relative_intensity": 100, "raman_active": false, "kinetic_energy": "P 81%, Se 19%", "motion": "stretches P–Se antisymmetrically"}, {"frequency_cm-1": 445, "symmetry": "Eg", "relative_intensity": null, "raman_active": true, "kinetic_energy": "P 84%", "motion": "stretches P–Se antisymmetrically"}, {"frequency_cm-1": 482, "symmetry": "Ag", "relative_intensity": null, "raman_active": true, "kinetic_energy": "P 96%"}]}, "ground_state": {"method": "r²SCAN+rVV10", "program": "dft", "energy_above_hull_meV_per_atom": 0, "magnetic_order": "none"}, "notes_on_the_results": {"notes": ["The Born charges, as means over directions and each element's atoms, are 2.60 for Zn, 1.92 for P and −1.51 for Se. A line's dipole needn't follow from the mean Born charges, since their principal values run from 1.48 to 3.16 for Zn, from 0.42 to 2.67 for P and from −2.28 to −0.62 for Se.", "The remaining notes are on the crystal's structure and ground state.", "An estimate puts this formula's other structure higher. It rests on a stored DFT result in the DFT code's r²SCAN, shifted by a fit to the scale of the DFT code's r²SCAN+rVV10. Only the shift depends on a structure that a learned potential relaxed."]}, "run_times": {"this_property": ["r²SCAN+rVV10 finite-difference Γ-point phonons with their ground state (10 atoms, 81 k-points): 59 s on 16 vCPUs (AMD EPYC).", "r²SCAN DFPT permittivity and Born charges with their ground state (10 atoms, 81 k-points, further k-points of its own for the field's response): 41 s on 16 vCPUs (AMD EPYC).", "Together these used 27 vCPU-minutes."]}}